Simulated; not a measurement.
{"series": "Ti adatoms on Cu(100), under strain", "what_changes": "the biaxial strain", "about": "These values are gathered from the members' own records, and the series may have further members that aren't given here. A pair of members is compared in the methods that have both. The methods disagree on it if two put it in opposite orders, each by more than any stated margin, and it's otherwise too close to tell if one is within that margin. Signs are counted likewise. A percentage is null where the mean size is within the margin. Agreement between methods doesn't show that they're right.", "quantities": [{"quantity": "barrier for hopping, in the easiest direction, in eV", "methods_and_checks": [{"for": ["3% of biaxial compression", "1.5% of biaxial compression", "1.5% of biaxial tension", "3% of biaxial tension"], "about": "Plane-wave PAW in the DFT code. Sites and paths were searched on a learned potential that was corrected to each member's first method, and were converged in every semilocal one, while any hybrid's values are single points. A barrier for hopping is the highest saddle on the lowest route that was found from the adatom's lowest site to a copy of it, less that site's energy. On flat faces, mostly of metals, r²SCAN+rVV10's barriers have a median error of 26% against 87 measurements, which misses our mark of 20%. No strained, capped, alloyed or partly covered metal was among them."}, {"for": ["no strain"], "about": "Plane-wave PAW in the DFT code. Sites and paths were searched on a learned potential that was corrected to each member's first method, and were converged in every semilocal one, while any hybrid's values are single points. A barrier for hopping is the highest saddle on the lowest route that was found from the adatom's lowest site to a copy of it, less that site's energy. On flat faces, mostly of metals, r²SCAN+rVV10's barriers have a median error of 26% against 87 measurements, which misses our mark of 20%."}], "members": [{"member": "3% of biaxial compression", "r²SCAN+rVV10": 0.343, "PBEsol": 0.498, "RPBE": 0.405}, {"member": "1.5% of biaxial compression", "r²SCAN+rVV10": 0.361, "PBEsol": 0.529, "RPBE": 0.429}, {"member": "no strain", "r²SCAN+rVV10": 0.381, "PBEsol": 0.55, "RPBE": 0.446}, {"member": "1.5% of biaxial tension", "r²SCAN+rVV10": 0.396, "PBEsol": 0.566, "RPBE": 0.457}, {"member": "3% of biaxial tension", "r²SCAN+rVV10": 0.411, "PBEsol": 0.575, "RPBE": 0.468}], "agreement": {"margin": 0.02, "all methods": {"on_each_member's_sign": {"agree": 5, "disagree": 0}, "on_each_pair's_order": {"agree": 6, "disagree": 0, "too_close_to_tell": 4}}, "PBEsol against r²SCAN+rVV10": {"on_each_member's_sign": {"agree": 5, "disagree": 0}, "on_each_pair's_order": {"agree": 6, "disagree": 0, "too_close_to_tell": 4}, "mean_difference": 0.165, "mean_absolute_difference_as_percent_of_the_mean_size": 43.7, "mean_absolute_difference_in_changes_between_members_as_percent_of_their_mean_size": 20.5}, "RPBE against r²SCAN+rVV10": {"on_each_member's_sign": {"agree": 5, "disagree": 0}, "on_each_pair's_order": {"agree": 6, "disagree": 0, "too_close_to_tell": 4}, "mean_difference": 0.0626, "mean_absolute_difference_as_percent_of_the_mean_size": 16.5, "mean_absolute_difference_in_changes_between_members_as_percent_of_their_mean_size": 15.2}}}, {"quantity": "adsorption energy, in eV", "methods_and_checks": ["Plane-wave PAW in the DFT code. Sites and paths were searched on a learned potential that was corrected to each member's first method, and were converged in every semilocal one, while any hybrid's values are single points. An adsorption energy is from the clean slab and the free atom, and is negative where the atom binds. Against 26 measured adsorption energies of metal atoms, nearly all on metals, r²SCAN+rVV10's median error is 26% (0.53 eV; always guessing the measured median gives 15%), and it binds too strongly in 21. That misses our mark of 10%."], "members": [{"member": "3% of biaxial compression", "r²SCAN+rVV10": -3.458, "PBEsol": -4.117, "RPBE": -3.101}, {"member": "1.5% of biaxial compression", "r²SCAN+rVV10": -3.46, "PBEsol": -4.13, "RPBE": -3.073}, {"member": "no strain", "r²SCAN+rVV10": -3.45, "PBEsol": -4.133, "RPBE": -3.079}, {"member": "1.5% of biaxial tension", "r²SCAN+rVV10": -3.485, "PBEsol": -4.177, "RPBE": -3.12}, {"member": "3% of biaxial tension", "r²SCAN+rVV10": -3.504, "PBEsol": -4.216, "RPBE": -3.161}], "agreement": {"margin": 0.02, "all methods": {"on_each_member's_sign": {"agree": 5, "disagree": 0}, "on_each_pair's_order": {"agree": 5, "disagree": 0, "too_close_to_tell": 5}}, "PBEsol against r²SCAN+rVV10": {"on_each_member's_sign": {"agree": 5, "disagree": 0}, "on_each_pair's_order": {"agree": 6, "disagree": 0, "too_close_to_tell": 4}, "mean_difference": -0.683, "mean_absolute_difference_as_percent_of_the_mean_size": 19.7, "mean_absolute_difference_in_changes_between_members_as_percent_of_their_mean_size": 94.8}, "RPBE against r²SCAN+rVV10": {"on_each_member's_sign": {"agree": 5, "disagree": 0}, "on_each_pair's_order": {"agree": 5, "disagree": 0, "too_close_to_tell": 5}, "mean_difference": 0.365, "mean_absolute_difference_as_percent_of_the_mean_size": 10.5, "mean_absolute_difference_in_changes_between_members_as_percent_of_their_mean_size": 75.6}}}, {"quantity": "barrier for exchange with a surface atom, in eV", "methods_and_checks": [{"for": ["no strain"], "about": "Plane-wave PAW in the DFT code. Sites and paths were searched on a learned potential that was corrected to each member's first method, and were converged in every semilocal one, while any hybrid's values are single points. In an exchange the adatom takes a surface atom's place, and that atom becomes the adatom. On flat faces, mostly of metals, r²SCAN+rVV10's barriers have a median error of 26% against 87 measurements, which misses our mark of 20%."}, {"for": ["1.5% of biaxial tension", "3% of biaxial tension"], "about": "Plane-wave PAW in the DFT code. Sites and paths were searched on a learned potential that was corrected to each member's first method, and were converged in every semilocal one, while any hybrid's values are single points. In an exchange the adatom takes a surface atom's place, and that atom becomes the adatom. On flat faces, mostly of metals, r²SCAN+rVV10's barriers have a median error of 26% against 87 measurements, which misses our mark of 20%. No strained, capped, alloyed or partly covered metal was among them."}], "members": [{"member": "no strain", "r²SCAN+rVV10": 0.888, "PBEsol": 0.769, "RPBE": 0.613}, {"member": "1.5% of biaxial tension", "r²SCAN+rVV10": 0.697, "PBEsol": 0.577, "RPBE": 0.453}, {"member": "3% of biaxial tension", "r²SCAN+rVV10": 0.521, "PBEsol": 0.396, "RPBE": 0.314}], "agreement": {"margin": 0.02, "all methods": {"on_each_member's_sign": {"agree": 3, "disagree": 0}, "on_each_pair's_order": {"agree": 3, "disagree": 0}}, "PBEsol against r²SCAN+rVV10": {"on_each_member's_sign": {"agree": 3, "disagree": 0}, "on_each_pair's_order": {"agree": 3, "disagree": 0}, "mean_difference": -0.121, "mean_absolute_difference_as_percent_of_the_mean_size": 17.3, "mean_absolute_difference_in_changes_between_members_as_percent_of_their_mean_size": 1.6}, "RPBE against r²SCAN+rVV10": {"on_each_member's_sign": {"agree": 3, "disagree": 0}, "on_each_pair's_order": {"agree": 3, "disagree": 0}, "mean_difference": -0.242, "mean_absolute_difference_as_percent_of_the_mean_size": 34.5, "mean_absolute_difference_in_changes_between_members_as_percent_of_their_mean_size": 18.5}}}]}